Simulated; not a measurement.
{"formula": "ZrSe3", "space_group": "P2_1/m", "property": "relaxed structure and ground state", "method": {"name": "r²SCAN", "program": "ABINIT 10.8.3", "in_general": "The crystal is relaxed with density functional theory in ABINIT, a plane-wave PAW code, using r²SCAN, a meta-GGA functional, with spin. DFT starts from a learned potential's guess (PET-MAD or PET-OMat) where that lies near the starting structure, and from the starting structure too where the guess goes far. A few collinear magnetic orders are tried wherever a moment survives, and the relaxation keeps the starting symmetry unless such an order lowers it. All this is at 0 K, for perfectly ordered crystals, without zero-point energy, spin–orbit coupling, a Hubbard U or long-range dispersion forces. ABINIT's PAW files are the JTH set, which was made with PBE."}, "values": {"volume_Å3_per_atom": 24.98, "density_g_per_cm3": 5.45, "formation_energy_eV_per_atom": -1.238, "band_gap_eV": 0.79, "least_direct_gap_eV": 1.03, "magnetic_order": "none"}, "structure": {"cell": {"a": 5.481, "b": 3.777, "c": 9.739, "beta": 97.59}, "sites": [["Zr", "2e", 0.2143, 0.25, 0.3474], ["Se", "2e", 0.0406, 0.25, 0.8205], ["Se", "2e", 0.6135, 0.25, 0.8229], ["Se", "2e", 0.7374, 0.25, 0.4474]], "relaxed_in": "r²SCAN", "starting_structure": "a measured one from the Crystallography Open Database", "before_relaxation": {"space_group": "P2_1/m", "cell": {"a": 5.41, "b": 3.77, "c": 9.45, "beta": 97.5}, "sites": [["Zr", "2e", 0.215, 0.25, 0.343], ["Se", "2e", 0.045, 0.25, 0.825], ["Se", "2e", 0.612, 0.25, 0.831], ["Se", "2e", 0.736, 0.25, 0.447]]}}, "measured": ["Measured at an unlisted temperature: a = 5.410 Å, b = 3.770 Å, c = 9.450 Å and β = 97.50° (Naturwissenschaften 45, 416, 1958; COD 1538873). The relaxed volume is 4.6% larger. In the measured cell, the relaxed fractional coordinates put every atom within 0.08 Å of its measured place."], "notes_on_the_results": {"notes": ["Relaxed ZrSe₃: space group P2_1/m, 8 atoms in the primitive cell, 24.98 Å³ per atom, 5.45 g/cm³", "Neighbours: Zr has 8 Se at 2.74 to 2.91 Å. Se1 has 1 Se at 2.34 Å and 2 Zr at 2.75 Å. Se2 has 1 Se at 2.34 Å and 2 Zr at 2.76 Å. Se3 has 4 Zr (2 at 2.74, 1 at 2.90 and 1 at 2.91 Å). The shortest Zr–Zr distance is 3.78 Å.", "The strongest bonds, judged by their lengths, form layers, and the shortest contact between those is Se–Se at 4.05 Å.", "Formation energy: −1.238 eV per atom, from ω-Zr (space group P6/mmm, lower in r²SCAN than its usual form) and trigonal Se (space group P3_121).", "Magnetism: no moments survive from a start with parallel spins.", "Band gap (r²SCAN): 0.79 eV, indirect, from a point near k = (0.14, 0, 0) to the zone-boundary point k = (0.5, 0, 0). The least direct gap is 1.03 eV, at the zone-boundary point k = (0, 0, 0.5). Here k is in the reciprocal axes of the conventional cell."]}, "run_times": {"this_calculation": ["ABINIT, r²SCAN single point, 2 runs (8 atoms): 1.9 min (24 k-points, spin-polarised, light settings) and 2.7 min (128 k-points) on 16 vCPUs (AMD EPYC).", "The learned potential PET-OMat, finite-difference Hessian to precondition DFT's relaxation, 2 runs (8 atoms): 9 to 13 s each on 4 vCPUs (AMD EPYC).", "ABINIT, r²SCAN relaxation, 2 runs (8 atoms): 6.7 min (48 k-points, 4 steps) and 12 min (120 k-points, 3 steps) on 16 vCPUs (AMD EPYC).", "ABINIT, r²SCAN single point with band energies (8 atoms, 120 k-points, bands at 283 k-points): 5.2 min on 16 vCPUs (AMD EPYC).", "Together these used 7.7 vCPU-hours."]}}